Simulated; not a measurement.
{"film": "amorphous ZrSiO₄", "guest": "Tl", "charge": "+1", "method": "Plane-wave PAW DFT in our DFT code, at Γ, in fixed periodic cells with one added atom of the guest. Many starts were proposed by a learned potential, and r²SCAN found every structure here, with a cutoff of 330 eV, coarse grids and a held total spin. Energies are single points at those structures, with a free spin and the program's search for lower electronic states, in r²SCAN, r²SCAN+rVV10 and PBEsol at 570 eV, and in HSE06 and DD-PBE0 at 510 eV. (The cutoffs are smooth, and the program's warnings quote their upper ends, 10% higher.) Another method may prefer another site, spin or path than r²SCAN's. DD-PBE0 is PBE0 with 1/ε∞ of exact exchange, here 0.3. A full shell with a wide gap was tested for a magnetic state only in r²SCAN. There is no spin–orbit coupling, and no thermal or zero-point term. A cell's highest filled and lowest empty Kohn–Sham levels are given where they lie at the guest, shifted for its images, which can put them outside the gap.", "cells": "The film is modelled by 6 periodic cells, with no surface, which were chosen from 8 for a low energy, a wide gap and few dangling bonds. First the learned potential PET-MAD-S 1.6 quenched them from the melt at a median rate of about 70 K/ps, with springs to keep hot anions from pairing. r²SCAN, in an earlier build of our DFT code, then aged each by keeping whichever of over 100 local disturbances lowered it, and r²SCAN+rVV10 relaxed it to zero stress. This record uses 2 of them.", "check_against_measurements": "This film and charge haven't been checked. In the method's main check, which it missed, singly charged ions' barriers in SiO₂ and As₂Se₃ were about a quarter too low. Six looser comparisons were from 56% too low to 31% too high, and four disputed or doubtful measurements were missed by factors of 2 to 9.", "known_errors": "Cells' barriers scatter by a median 21% of their mean. A missed chain leaves a barrier too high, and a missed site too low. Searched twice as hard from another seed, 11 barriers under 2.8 eV moved by a mean of 7% (37% at worst). Higher ones are usually too high: 11 moved by a mean of 12% (39% at worst), mostly downwards. The RPA, at r²SCAN's structures, differed from 113 full shells' barriers by a mean of 4%, and VASP's r²SCAN from 14 barriers by 1%. In cells four times as large, 9 barriers at charge +1 moved by a mean of 1.4%, and 3 other saddles weren't found again. Real films have rarer and deeper traps, and other defects, than a few small cells do.", "film_alone": {"atoms_in_a_cell": {"O": 72, "Si": 18, "Zr": 18}, "density_g_per_cm3": 3.84, "r²SCAN_permittivity_at_Γ_as_a_median_of_three_cells": {"static": 10.43, "optical": 3.29}, "gap_at_Γ_eV": {"r²SCAN": 4.34, "r²SCAN+rVV10": 4.32, "PBEsol": 3.81, "HSE06": 5.51, "DD-PBE0": 6.78}}, "definitions": "A cell's barrier is the highest top on the lowest chain of hops found that takes the guest from its lowest site to a site at least 10 Å away, and counts from the lowest site. The search, in r²SCAN, pulled the guest from the low sites in many directions, ran elastic bands between some of them, converged the saddles that mattered, and relaxed to both sides of each. The other methods were run only at the first site and r²SCAN's one or two highest tops, so they can miss their own highest. It's that atom's own barrier, with no field and no other defect. The charge is the whole cell's, and the barrier has no correction for its images. The film's strain energy is that of its atoms as they stand, with the guest taken away, over the untouched film. Its lasting change compares the last site with the first, each emptied and relaxed. Two of the film's atoms count as bonded up to 0.33 Å over their covalent radii's sum, unless both are Si, Ge, B or P and they share two or more N, O or C neighbours. A bond is listed as broken or made only if their distance also changes by over 0.5 Å, and a metal's contacts with metals, Si or Ge aren't listed.", "this_charge's_mean_energy_over_the_stablest_at_mid-gap_eV": {"r²SCAN": 0.0, "HSE06": 0.0}, "mean_barrier_eV": {"r²SCAN": 3.18, "r²SCAN+rVV10": 3.14, "PBEsol": 2.74, "HSE06": 3.22, "DD-PBE0": 3.25}, "methods_spread_percent_of_r²SCAN's": 16, "methods_agree_on_the_cells'_order": true, "rates": {"about": "log₁₀ of the rate a second of such a move, from each method's mean barrier, with an assumed prefactor of 10¹³ a second, no field, and the film and the charge unchanged. An error of 0.2 eV is 1.5 powers of ten at 400 °C.", "100 °C": {"r²SCAN": -29.9, "r²SCAN+rVV10": -29.4, "PBEsol": -24.0, "HSE06": -30.5, "DD-PBE0": -30.9, "r²SCAN's_slowest_and_fastest_cells": [-34.0, -25.9]}, "400 °C": {"r²SCAN": -10.8, "r²SCAN+rVV10": -10.5, "PBEsol": -7.5, "HSE06": -11.1, "DD-PBE0": -11.3, "r²SCAN's_slowest_and_fastest_cells": [-13.0, -8.6]}}, "by_cell": {"cell 1": {"search": "16 paths that a learned potential proposed, 250 pulls and 6 bands met 55 sites and 36 converged saddles, in 10,017 force calls, of which the last 4,753 gained little or nothing.", "barrier_eV": {"r²SCAN": 2.88, "r²SCAN+rVV10": 2.85, "PBEsol": 2.47, "HSE06": 2.95, "DD-PBE0": 2.99}, "r²SCAN": {"lowest_site": {"film's_bonds_changed": {"made": {"Zr–O": 1}}, "neighbours_Å": "O 2.60, O 2.61", "guest's_Bader_charge_e": 0.82, "cell's_moment_μB": 0, "highest_filled_level": {"over_the_film's_valence_edge_eV": 0.1, "share_on_the_guest": 0.3}, "film's_strain_energy_eV": 0.34, "atoms_within_3.6_Å_of_the_guest_xyz": "O -1.75 1.71 0.89; O 0.94 -1.71 -1.73; O 1.73 1.14 -1.99; O 2.02 -0.25 2.08; O -2.81 0.33 -1.20; O 0.04 1.36 2.79; O -2.02 -2.44 0.60; Si 0.80 -0.05 3.14; O -0.26 -1.26 2.98; O 0.51 -3.24 0.25; Si -1.37 2.03 2.41; Si 1.65 -2.89 -0.86"}, "highest_top": {"distance_from_the_lowest_site_Å": 9.1, "film's_bonds_changed_since_then": {"broken": {"Zr–O": 3}, "made": {"Zr–O": 2}}, "neighbours_Å": "O 2.43, O 2.52, O 2.65, O 2.69, Zr 3.06", "guest's_Bader_charge_e": 0.7, "cell's_moment_μB": 0, "highest_filled_level": {"over_the_film's_valence_edge_eV": 0.03, "share_on_the_guest": 0.28}, "lowest_empty_level": {"over_the_film's_valence_edge_eV": 3.46, "share_on_the_guest": 0.23}, "film's_strain_energy_eV": 1.63, "atoms_within_3.6_Å_of_the_guest_xyz": "O 0.48 1.56 -1.80; O -2.09 1.38 -0.31; O 1.68 -1.82 0.94; O -1.63 -0.79 -1.98; O 0.88 0.11 2.72; O -1.54 -2.45 0.86; Zr -1.10 1.93 2.10; Zr 0.26 -3.05 0.30; Si -2.61 0.49 -1.58; O -0.29 3.13 0.53; Si 1.89 -1.11 2.38; O 3.17 1.00 0.14; O 1.76 -0.39 -2.87; Zr -0.24 0.42 -3.37; Zr 2.67 1.12 -1.81; Zr -1.05 3.04 -1.43; O -0.45 -3.15 -1.62"}, "hops": [{"top_eV": 2.44, "neighbours_at_the_top_Å": "O 2.37, O 2.54, O 2.60, Zr 3.05", "next_site_eV": 0.22, "neighbours_there_Å": "O 2.67, O 2.69, O 2.71", "guest_moves_Å": 5.1, "film's_largest_move_Å": 0.7, "lesser_sites_passed": 1}, {"top_eV": 2.39, "neighbours_at_the_top_Å": "O 2.40, O 2.47, O 2.48, O 2.63, O 2.69", "next_site_eV": 1.22, "neighbours_there_Å": "O 2.43, O 2.57, O 2.69, Zr 3.01", "guest_moves_Å": 5.6, "film's_largest_move_Å": 0.7, "lesser_sites_passed": 1}, {"top_eV": 2.88, "neighbours_at_the_top_Å": "O 2.43, O 2.52, O 2.65, O 2.69, Zr 3.06", "next_site_eV": -0.03, "neighbours_there_Å": "O 2.60, O 2.62", "guest_moves_Å": 5.8, "film's_largest_move_Å": 0.5, "lesser_sites_passed": 1}], "film's_bonds_changed_at_the_end": {"broken": {"Zr–O": 1}, "made": {"Zr–O": 1}}, "lasting_change_in_the_film_eV": 0.0}}, "cell 2": {"search": "14 paths that a learned potential proposed, 200 pulls and 8 bands met 60 sites and 33 converged saddles, in 9,110 force calls, of which the last 5,011 gained little or nothing.", "barrier_eV": {"r²SCAN": 3.48, "r²SCAN+rVV10": 3.43, "PBEsol": 3.02, "HSE06": 3.5, "DD-PBE0": 3.51}, "r²SCAN": {"lowest_site": {"film's_bonds_changed": "none", "neighbours_Å": "O 2.60, O 2.67", "guest's_Bader_charge_e": 0.82, "cell's_moment_μB": 0, "film's_strain_energy_eV": 0.32, "atoms_within_3.6_Å_of_the_guest_xyz": "O -0.49 2.28 1.14; O -1.29 0.48 -2.29; O 1.12 1.57 -2.16; O -2.40 0.21 1.65; O 2.34 2.01 0.58; O 2.04 -2.49 0.38; Si -0.21 1.48 -3.01; O 1.39 -1.42 2.85; O -0.16 0.93 3.37; Si 1.34 -2.70 1.84"}, "highest_top": {"distance_from_the_lowest_site_Å": 7.1, "film's_bonds_changed_since_then": {"broken": {"Zr–O": 5}, "made": {"Zr–O": 3}}, "neighbours_Å": "O 2.33, O 2.53, O 2.68", "guest's_Bader_charge_e": 0.78, "cell's_moment_μB": 0, "highest_filled_level": {"over_the_film's_valence_edge_eV": 0.28, "share_on_the_guest": 0.37}, "film's_strain_energy_eV": 2.18, "atoms_within_3.6_Å_of_the_guest_xyz": "O 0.43 -0.01 -2.29; O -2.30 0.93 0.47; O 0.98 -2.43 -0.58; O 1.18 -0.48 2.39; O 1.41 2.04 1.32; Si 0.90 1.09 2.55; O -0.76 1.27 2.60; O -1.28 -1.82 -2.06; Si -0.96 -0.47 -2.92; Si -2.23 0.71 2.06; Si -0.29 -2.96 -1.40; Zr 2.81 -1.72 -0.01; O 2.83 -0.55 -1.74; O -2.11 0.60 -2.57; O -0.64 -2.50 2.22; O 3.41 -0.09 1.02"}, "hops": [{"top_eV": 2.3, "neighbours_at_the_top_Å": "none (the nearest is O at 2.85)", "next_site_eV": 0.63, "neighbours_there_Å": "none (the nearest is O at 2.72)", "guest_moves_Å": 4.7, "film's_largest_move_Å": 2.0, "lesser_sites_passed": 3}, {"top_eV": 3.48, "neighbours_at_the_top_Å": "O 2.33, O 2.53, O 2.68", "next_site_eV": 0.78, "neighbours_there_Å": "O 2.55, O 2.60, O 2.62", "guest_moves_Å": 6.2, "film's_largest_move_Å": 0.5}], "film's_bonds_changed_at_the_end": {"broken": {"Zr–O": 4}, "made": {"Zr–O": 3}}, "lasting_change_in_the_film_eV": 0.08}}}, "run_times": ["further relaxations at one charge, in r²SCAN at the searches' cutoff, in our DFT code, 2 runs (109 atoms): 66 to 81 s each on one H100.", "a stretch of the search for hops, in r²SCAN at the searches' cutoff, in our DFT code, 4 runs (109 atoms): 319 to 530 s each on one H100.", "searches for saddles and their ends with a learned potential, and not DFT, 4 runs (109 atoms): 234 to 493 s each on one shared H100.", "saddles from proposed paths, in r²SCAN at the searches' cutoff, in our DFT code, 2 runs (109 atoms): 142 to 269 s each on one H100.", "single points in r²SCAN, with the search for lower states, in our DFT code, 5 runs (108 to 109 atoms): 158 to 622 s each on 8 vCPUs (AMD EPYC 9755).", "single points in r²SCAN, then r²SCAN+rVV10, then PBEsol, with the search for lower states, in our DFT code, 4 runs (109 atoms): 137 to 243 s each on 8 vCPUs (AMD EPYC 9755).", "single points in HSE06, then DD-PBE0, with the search for lower states, in our DFT code, 4 runs (109 atoms): 18 to 24 s each on one H100.", "relaxations of the film with the guest taken out, in r²SCAN at the searches' cutoff, in our DFT code, 2 runs (108 atoms): 221 to 431 s each on 4 vCPUs (AMD EPYC 9755)."]}